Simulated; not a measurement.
{"material": "amorphous Al₅₂Si₂₅Y₂₃ oxide", "family": "silicate, aluminate and oxynitride glasses", "design": {"Al": 52, "Mg": 0, "Sr": 0, "La": 0, "Y": 23, "Sc": 0, "Ta": 0, "Ti": 0, "nitrogen": 0}, "nominal_atomic_percent": {"Al": 19.81, "Si": 9.52, "Y": 8.76, "O": 61.91}, "method": "A learned potential (a NEP fitted to r²SCAN) cooled 16 melts of about 399 atoms from 3496 K at 7 K/ps in LAMMPS. Anions were kept from pairing in the melts, and any percentage of N in the name is of the anions. The densities and neighbours are the potential's, at 300 K, over the 16 that stayed amorphous. The mean coordination counts the anions around a cation, which lie within 2.4 Å of Al, 2.1 Å of Si and 3 Å of Y. The neighbours are counted in the same way. The rest are means over small cells, which the potential quenched faster. r²SCAN in the DFT code relaxed the atoms without spin, in a cell whose volume the potential had set, and HSE06 was run on the result. A gap lies between a cell's highest filled and lowest empty levels at Γ, so tail and defect states count. The formation energy is from the elements' crystals and O₂ and N₂ molecules, with no correction. The quench is many orders of magnitude faster than any real melt's, and the glass has no hydrogen or pores, so a deposited film may be denser or lighter. This composition may crystallise or unmix when it is really melted.", "check_against_measurements": {"summary": "This method's density was compared with 56 measurements on bulk silicate, aluminate and oxynitride glasses, of which 23 were new after the potential's last refit. It was 4% low on average and 11% low at worst, in the only glass with Ta, and a change between two glasses was off by 3.7% (root mean square). Only one glass had Ti, and every one with nitrogen also had Mg, Sr, Sc, Y or La. The number density is the same quantity over the known mean mass, so it has the same errors. No deposited film was compared, and nor was any gap, formation energy or coordination number.", "properties": {"density": {"bar": "met", "least_change_taken_as_resolved": "8%"}, "number density": {"bar": "met", "least_change_taken_as_resolved": "8%"}}}, "density_g_per_cm3": {"mean": 3.309, "standard_error": 0.009}, "atoms_per_nm3": {"mean": 77.482, "standard_error": 0.206}, "mean_coordination": {"mean": 4.751, "standard_error": 0.008}, "formation_energy_ev_per_atom": {"mean": -3.237, "standard_error": 0.004}, "r2scan_gap_ev": {"mean": 4.469, "standard_error": 0.066}, "hse06_gap_ev": {"mean": 5.54, "standard_error": 0.06}, "each_glass_density_g_per_cm3": [3.277, 3.259, 3.343, 3.266, 3.32, 3.351, 3.321, 3.307, 3.352, 3.261, 3.334, 3.284, 3.315, 3.343, 3.348, 3.266], "neighbours": {"Al": {"O": {"number": 4.268, "distance_angstrom": 1.803}}, "Si": {"O": {"number": 4.01, "distance_angstrom": 1.635}}, "Y": {"O": {"number": 6.646, "distance_angstrom": 2.381}}}, "small_cells": {"asked": 6, "relaxed": 6, "with_hse06": 6, "whose_relaxation_ended_early": 0, "with_crystalline_order": 0}, "run_times": ["a learned potential's quench at 7 K/ps in LAMMPS, 4 melts to a run, 4 runs (399 atoms): 3,765 to 4,836 s each on 4 vCPUs (AMD EPYC).", "a learned potential's quench of 6 small cells in LAMMPS (79 atoms): 269 s on 4 vCPUs (AMD EPYC).", "r²SCAN relaxation, 6 runs (79 to 84 atoms): 19 to 48 s each on 16 vCPUs (AMD EPYC, Intel Xeon).", "r²SCAN single point, 6 runs (79 to 84 atoms): 5 to 12 s each on 16 vCPUs (AMD EPYC).", "HSE06 single point, 6 runs (79 to 84 atoms): 11 to 21 s each on 16 vCPUs (AMD EPYC, Intel Xeon)."]}